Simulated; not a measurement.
{"material": "amorphous Si₇₁Al₂₉ oxynitride with 33% N", "family": "silicate glasses and oxynitrides", "design": {"base": "Si", "second": "Al", "second_percent": 29, "third": null, "third_percent": 0, "fourth": null, "fourth_percent": 0, "nitrogen": 33}, "nominal_atomic_percent": {"Al": 11.19, "N": 20.27, "O": 41.15, "Si": 27.39}, "method": "The learned potential PET-MAD-S 1.6 cooled 6 melts of about 102 atoms (starting temperature 3900 to 4300 K) at 85 to 94 K/ps, with its pressure corrected to DFT's, to 45% of their starting temperature, and then to 300 K in a few ps. r²SCAN+rVV10 then relaxed each glass's atoms and volume at 0 K. Springs kept the hot anions from pairing. So fast a quench leaves more disorder than a real glass has, and the composition may really crystallise or unmix. VASP then calculated the cells in r²SCAN+rVV10 at one k-point, without spin. A cell counts as relaxed if no force is over 0.15 eV/Å. A learned potential proposes how the ions follow a strain or a field, and directions in which it slides are pinned. That can leave one cell's modulus a fifth too high. The moduli are Voigt's averages, an upper bound. Neighbours are counted within 1.32 times the cation's usual distance to its three nearest anions, and their means are over the cations. The mean bond length averages each kind of bond's median. The formation energy is from the elements' crystals and molecules, whose runs had their own cutoff and k-meshes, with no correction. The electrons' responses are plain r²SCAN's. The spectrum is of independent electrons on a finer mesh, with the empty bands raised by HSE06's shift. Tauc's line is fitted where α is 30,000 to 200,000 per cm, and no gap is given where it ends well below the cells' lowest transitions. The index is at 633 nm, from ε∞ in a finite field, with that spectrum's dispersion.", "check_against_measurements": {"summary": "Against measurements on dense films and bulk glasses of oxides and oxynitrides, this method's mean error, and its root-mean-square error in a change, were: density 1% low and 5% (45 cases); Young's modulus 18% low and 21% (29 cases); index 1% high and 3% (34 cases); dielectric constant κ 3% low and 37% (76 cases); Tauc gap 13% low and 23% (31 cases, and 1 with no value). Over amorphous materials of all sorts, they were 1% high and 2% for 50 bond lengths, and 1% high and 13% for 53 coordination numbers. No formation energy or thermal conductivity was compared.", "properties": {"density": {"bar": "met", "least_change_taken_as_resolved": "12%"}, "Young's modulus": {"bar": "missed, with an error in a change of 21% (23% among films), against a bar of 11% and 64% for predicting no change", "least_change_taken_as_resolved": "26%"}, "refractive index": {"bar": "missed, with an error in a change of 4.1% among films, against a bar of 3.5% and 19% for predicting no change", "least_change_taken_as_resolved": "7%"}, "dielectric constant κ": {"bar": "missed, with an error in a change of 37% (45% among films), against a bar of 15% and 90% for predicting no change", "least_change_taken_as_resolved": "57%"}, "Tauc gap": {"bar": "missed, with an error in a change of 23%, against a bar of 9% and 39% for predicting no change", "least_change_taken_as_resolved": "26%"}, "mean bond length": {"bar": "missed, with an error in a change of 2.7% among films, against a bar of 2% and 22% for predicting no change", "least_change_taken_as_resolved": "4%"}, "mean coordination number": {"bar": "missed, with an error in a change of 13% (15% among films), against a bar of 10% and 69% for predicting no change", "least_change_taken_as_resolved": "17%"}}}, "density_g_per_cm3": {"mean": 2.715, "standard_error": 0.039, "cells": 6}, "youngs_modulus_gpa": {"mean": 130.27, "standard_error": 7.361, "cells": 6}, "refractive_index": {"mean": 1.697, "standard_error": 0.012, "cells": 4}, "static_dielectric_constant": {"mean": 6.461, "standard_error": 0.088, "cells": 4}, "tauc_gap_ev": {"mean": 5.4, "standard_error": 0.181, "cells": 4}, "mean_coordination": {"mean": 4.047, "standard_error": 0.022, "cells": 6}, "mean_bond_length_angstrom": {"mean": 1.717, "standard_error": 0.003, "cells": 6}, "formation_energy_ev_per_atom": {"mean": -2.297, "standard_error": 0.01, "cells": 6}, "reuss_lower_bound_on_youngs_modulus_gpa": 112.196, "neighbours": {"Al": {"N": {"number": 1.471, "median_distance_angstrom": 1.872}, "O": {"number": 2.706, "median_distance_angstrom": 1.799}}, "N": {"Al": {"number": 0.806, "median_distance_angstrom": 1.872}, "Si": {"number": 2.274, "median_distance_angstrom": 1.723}}, "O": {"Al": {"number": 0.736, "median_distance_angstrom": 1.799}, "Si": {"number": 1.54, "median_distance_angstrom": 1.634}}, "Si": {"N": {"number": 1.689, "median_distance_angstrom": 1.723}, "O": {"number": 2.305, "median_distance_angstrom": 1.634}}}, "spectrum": {"note": "Near and below the gap it includes the defect states that so fast a quench leaves.", "photon_energy_ev": [4.4, 4.9, 5.4, 5.9, 6.4, 6.9, 7.4, 7.9, 8.4], "epsilon_2": [0.007, 0.011, 0.039, 0.107, 0.266, 0.428, 0.668, 1.11, 1.49]}, "notes_on_the_results": {"remarks": ["HSE06's highest filled and lowest empty levels at Γ, which may be a defect's, lie 3.08, 5.08, 4.96, 4.81 eV apart in the cells. It puts the six levels on each side of the gap 0.98 eV further apart, on average, than r²SCAN does.", "Tauc's line is fitted to the cells' mean r²SCAN spectrum of independent electrons, raised by that much, where α is 30,000 to 200,000 cm⁻¹. α first reaches 10,000 cm⁻¹ at 5.55 eV and 100,000 cm⁻¹ at 7.20 eV.", "The cells' own indices are 1.714, 1.677, 1.674, 1.720, and those cells' mean density is 2.685 g/cm³."]}, "run_times": ["melt and quench on the learned potential PET-MAD-S 1.6 (with VASP's single points, to correct its pressure), 6 runs (101 to 104 atoms): 3,322 to 8,966 s each on 4 vCPUs (AMD EPYC, Intel Xeon).", "r²SCAN+rVV10 relaxation in VASP, 6 runs (101 to 104 atoms): 196 to 441 s each on 16 vCPUs (AMD EPYC, Intel Xeon).", "r²SCAN response to a field in VASP, 4 runs (101 to 104 atoms): 589 to 902 s each on 16 vCPUs (AMD EPYC, Intel Xeon).", "r²SCAN+rVV10 force constants in VASP, 4 runs (101 to 104 atoms): 328 to 601 s each on 16 vCPUs (AMD EPYC, Intel Xeon).", "r²SCAN+rVV10 elastic constants in VASP, 6 runs (101 to 104 atoms): 747 to 1,146 s each on 16 vCPUs (AMD EPYC, Intel Xeon).", "HSE06 levels in VASP, 4 runs (101 to 104 atoms): 126 to 153 s each on 16 vCPUs (AMD EPYC, Intel Xeon).", "r²SCAN optical spectrum in VASP, 4 runs (101 to 104 atoms): 274 to 703 s each on 16 vCPUs (AMD EPYC, Intel Xeon)."]}